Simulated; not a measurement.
{"property": "adsorption energy", "adsorbate": "MeSH", "adsorbate_name": "methanethiol", "adsorbate_formula": "CH4S", "surface": "α-quartz SiO₂(0001) with 9.7 geminal silanols per nm²", "series": ["Adsorption of H2S and the thiols, RSH, on α-quartz SiO₂(0001) with 9.7 geminal silanols per nm², changing the group R", "Adsorption of MeSH on hydroxylated SiO₂, changing its form and face"], "definition": "The energy of the slab with one adsorbate, less those of the relaxed clean slab and the free adsorbate, so that a negative one means binding. It has no zero-point, thermal or spin–orbit term.", "method": "Plane-wave PAW DFT, with a dipole correction and Gaussian smearing of 0.01 eV, extrapolated to none. r²SCAN+rVV10 relaxed the slabs at a cutoff of 570 eV with the Γ point. rev-vdW-DF2, RPBE-D3, HSE06-D3 and ωB97M-V are self-consistent single points on those structures, at 510 eV (570 for ωB97M-V). D3 is the dftd3 library's, with zero damping for RPBE and Becke–Johnson damping for HSE06. The free adsorbate is in a box, at Γ. The DFT code's cutoffs are the middle of a smooth edge, and its single points have its search for lower electronic states. The slab's runs have no spin, and that with the adsorbate was tested for a magnetic state.", "slab": "The slab was cut from the bulk crystal, with five planes of Si. Its lowest layers are held at the bulk's places, and their cut bonds are capped with OH. Its top was annealed with the learned potential PET-MAD-S 1.6, and r²SCAN+rVV10 then chose among several forms. Its cell has 35 Si, 84 O and 28 H, and one adsorbate on one side, which is 0.70 per nm².", "search": "The learned potential PET-MAD with D3 proposed poses from 80 starts and 48 further moves. DFT took a few steps in 10 trials, and went on to relax 4. The search was for the whole molecule, and didn't look for its reactions, whose products may lie much lower. Starts were put in contact, so a barrier may lie between the gas and a structure here.", "known_errors": "Against 14 measured energies of small molecules on hydroxylated silica, r²SCAN+rVV10 failed our check. It missed them by 0.51 eV on average (95% of their mean), mostly binding too strongly, and changes between like cases by 0.30 eV (326%). The other methods' errors in the energies were 83% in rev-vdW-DF2, 78% in RPBE-D3, 101% in HSE06-D3 and 93% in ωB97M-V. All but one of those cases set a powder against the best site of a small patch of glass, which has deep hollows and strained Si. They leave out additions across a Si–O bond, by a rule made after the first results. On quartz, the one crystal, r²SCAN+rVV10's error was 5%. In 76 adsorptions of molecules on silicon and, less often, its oxide and nitride, mostly weak ones, the mean differences from our values corrected to CCSD(T) were 8% (0.05 eV) for r²SCAN+rVV10, 10% for rev-vdW-DF2, 12% for ωB97M-V, 15% for RPBE-D3 and 17% for HSE06-D3. In 70 random cases, two searches that were at least as thorough as this one differed by over 0.05 eV in five (by up to 1.2 eV, or about 50%), and in a sixth only one of them found a minimum with the molecule whole. So a lower structure is missed in a few per cent or more. In 25 cases, 1.3 to 2 times the area moved the energy by 0.02 eV on average (1%), and 0.19 at most. In 27 cases on nine crystalline faces, a slab half as thick again moved it by 0.01 eV on average (1%) and 0.08 at most, but on rutile TiO₂(110) the thickness moved it by up to 0.3 eV (12%).", "adsorption_energy_eV": {"r²SCAN+rVV10": -0.38, "rev-vdW-DF2": -0.35, "RPBE-D3": -0.32, "HSE06-D3": -0.4, "ωB97M-V": -0.31}, "agreement": "The 5 functionals agree on the sign. They span 0.09 eV, or 24% of r²SCAN+rVV10's value.", "in_r²SCAN+rVV10": {"geometry": {"about": "A bond here is a distance within 0.4 Å of the sum of two covalent radii, or 0.3 Å with H.", "binding": "No atom of it is within bonding distance of the surface. It donates 1 hydrogen bond and accepts 1 hydrogen bond.", "hydrogen_bonds_ang": [{"surface O–H···S": 2.14}, {"adsorbate S–H···O": 2.27}], "height_of_its_lowest_C_over_the_outermost_O_ang": 2.15, "its_most_changed_bonds_free_and_adsorbed_ang": {"S–H": [[1.342, 1.346]], "S–C": [[1.813, 1.815]], "C–H": [[1.087, 1.088], [1.088, 1.087], [1.088, 1.088]]}, "largest_move_in_the_slab_but_for_H_ang": {"O": 0.3}, "shortest_distance_to_its_periodic_images_ang": 9.78}, "parts_of_the_energy_eV": {"straining_the_slab": 0.24, "straining_the_adsorbate": 0.0, "joining_the_two_in_those_shapes": -0.62}, "rVV10's_term_within_the_whole_eV": -0.16, "bader_charges_e": {"net_on_the_adsorbate's_atoms": 0.07, "at_its_closest_bonds_before_and_after": {"surface H (which had bonds to 1 O)": [0.64, 0.62], "adsorbate S (which had bonds to 1 C and 1 H)": [0.02, -0.03], "adsorbate H (which had bonds to 1 S)": [-0.06, 0.03], "surface O (which had bonds to 1 H and 1 Si)": [-1.5, -1.5]}}, "dipole_of_the_free_adsorbate_debye": 1.59, "shift_of_the_vacuum_level_on_adsorption_eV": -0.14, "vibrations": {"about": "Harmonic and unscaled. The slab is fixed. Modes against the surface are rough, and those under 100 cm⁻¹ aren't listed.", "free_per_cm": [3139, 3135, 3045, 2685, 1483, 1469, 1348, 1098, 976, 801, 710, 241], "adsorbed_per_cm": [3150, 3146, 3050, 2646, 1481, 1461, 1348, 1104, 987, 818, 708, 397, 187, 129], "change_of_zero_point_energy_on_adsorption_eV": 0.05}, "other_relaxed_structures": [{"binding": "No atom of it is within bonding distance of the surface. It accepts 1 hydrogen bond.", "energy_from_the_same_zero_eV": -0.36}], "structure": {"about": "In Å, from the slab's nearest atom, with z along the outward normal.", "cell_ang": [[12.878, 0.0, 0.0], [-6.439, 11.153, 0.0], [0.0, 0.0, 30.0]], "adsorbate": ["C -0.87 -2.50 1.14", "S -1.06 -0.78 1.68", "H -0.79 -2.55 0.05", "H 0.05 -2.86 1.58", "H -1.70 -3.10 1.47", "H -2.16 -0.51 0.95"], "nearest_atoms_of_the_slab": ["H 0.00 0.00 0.00", "O -2.99 -0.36 -1.15", "H -3.39 -1.25 -1.11", "O -1.34 -2.93 -2.38", "H 1.47 -2.82 -1.04", "H 0.15 -4.74 -0.95", "O 1.11 -4.54 -0.92", "O -3.55 -3.02 -0.91", "O 1.87 -1.93 -1.14", "Si -2.58 -3.87 -1.92", "O -1.82 -5.11 -1.21", "O 0.47 0.35 -0.80", "Si 1.19 -0.65 -1.86", "Si -3.55 0.94 -1.91", "O 0.18 -0.98 -3.09", "H -4.50 -3.24 -0.95", "Si -0.86 -2.08 -3.66", "O -4.43 1.92 -0.94", "H -2.23 -5.98 -1.03"]}}, "orbital_levels_from_the_vacuum_eV": {"about": "A thin slab's edges differ from a thick crystal's, and may be those of either face. An empty level within 1.2 eV of the vacuum is left out.", "r²SCAN+rVV10": {"clean_slab_over_the_whole_zone": {"highest_filled": -8.37, "lowest_empty": -1.91}, "free_adsorbate": {"highest_filled": -5.79}, "with_the_adsorbate_on_the_mesh": {"highest_filled": -6.6, "lowest_empty": -1.77, "shares_of_those_on_the_adsorbate": [0.85, 0.02]}}, "HSE06": {"clean_slab_over_the_whole_zone": {"highest_filled": -9.29, "lowest_empty": -1.64}, "free_adsorbate": {"highest_filled": -6.43}, "with_the_adsorbate_on_the_mesh": {"highest_filled": -7.18, "lowest_empty": -1.5, "shares_of_those_on_the_adsorbate": [0.85, 0.03]}}}, "runs_below": "They are those on the slab with its adsorbate, and any that ran out of memory. The references' had like inputs, and are left out with their warnings. The first steps were stopped after six on purpose, which the DFT code can call a failure.", "run_times": ["search for poses with the learned potential PET-MAD-S 1.6.0 and D3 (153 atoms): 1,220 s on 16 vCPUs (Intel Xeon).", "r²SCAN+rVV10 first steps from several poses in the DFT code, 3 runs (153 atoms): 147 to 318 s each on 8 vCPUs (AMD EPYC).", "r²SCAN+rVV10 relaxation, 4 runs (153 atoms): 47 to 274 s each on 8 vCPUs (AMD EPYC).", "r²SCAN+rVV10 forces at displaced structures, for vibrations, in the DFT code (153 atoms): 876 s on 8 vCPUs (AMD EPYC).", "r²SCAN+rVV10 single point, 3 runs (153 atoms): 151 to 163 s each on 8 vCPUs (AMD EPYC).", "rev-vdW-DF2 and RPBE single points (153 atoms): 85 s on 8 vCPUs (Intel Xeon).", "HSE06 single point (153 atoms): 382 s on 8 vCPUs (Intel Xeon).", "run in the DFT code that needed more memory: 327 s on 8 vCPUs (AMD EPYC).", "ωB97M-V single point (153 atoms): 423 s on 16 vCPUs (AMD EPYC)."]}